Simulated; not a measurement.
{"formula": "Pb4SeBr6", "space_group": "Imm2", "property": "Seebeck coefficient against doping and temperature", "of": {"carriers": "holes"}, "method": {"name": "Boltzmann equation at a constant relaxation time, on r²SCAN's bands with spin–orbit coupling and without rVV10", "program": "The DFT code and BoltzTraP2 26.3.1", "known_error": "In our only tests with gaps over 1 eV in r²SCAN, on three oxides and TiCoSb, whose gaps reach 2.2 eV, it fell short of all 14 measured coefficients, typically by a third."}, "notes": ["BoltzTraP2 interpolated the bands from 165 k-points that symmetry leaves distinct, and misses further points near the edges by about 1 meV.", "Each mass is that of one parabolic band with as many holes and the same conductivity or Seebeck coefficient.", "The values without an axis are for grains of all orientations side by side.", "While one sign of carrier conducts, the coefficient depends on how the relaxation time changes with energy, and not on its length. The second set of values has scattering in proportion to the density of states, which in doped crystals missed measurements by more, nearly always falling short, and sometimes had the wrong sign.", "Doping only moves the Fermi level in the static crystal's bands, which is crude at 10²¹ per cm³. Phonon drag and polarons are left out, and whether the crystal can be so doped or so heated isn't calculated.", "The remaining notes are on the crystal's structure and ground state.", "Without spin–orbit coupling, the gap in r²SCAN+rVV10 of a halide of Tl or Pb is typically about 10% too narrow.", "With spin–orbit coupling a gap in r²SCAN+rVV10 is usually too narrow, so it needn't be nearer the real one than the gap without."], "caution": "Some of these results are doubtful; see the notes after them.", "values": {"net_doping_per_cm3": [1e+18, 1e+19, 1e+20, 1e+21], "seebeck_coefficient_microvolt_per_K": {"300 K": [725, 526, 329, 138], "600 K": [781, 582, 384, 185], "900 K": [804, 606, 408, 208]}, "seebeck_coefficient_with_scattering_by_density_of_states_microvolt_per_K": {"300 K": [659, 461, 269, 116], "600 K": [792, 594, 397, 217], "900 K": [838, 644, 447, 254]}, "seebeck_coefficient_by_axis_microvolt_per_K": {"a": {"300 K": [731, 533, 336, 149], "600 K": [799, 601, 403, 206], "900 K": [824, 626, 428, 228]}, "b": {"300 K": [727, 528, 331, 137], "600 K": [768, 570, 371, 169], "900 K": [784, 586, 388, 184]}, "c": {"300 K": [710, 512, 314, 119], "600 K": [760, 562, 363, 162], "900 K": [785, 587, 388, 188]}}, "conductivity_over_relaxation_time_1e18_per_ohm_m_s": {"300 K": [0.0052, 0.052, 0.51, 4.2], "600 K": [0.0034, 0.034, 0.34, 3.1], "900 K": [0.0028, 0.028, 0.27, 2.5]}, "conductivity_over_relaxation_time_by_axis_1e18_per_ohm_m_s": {"a": {"300 K": [0.0064, 0.064, 0.63, 5.3], "600 K": [0.0047, 0.047, 0.47, 4.4], "900 K": [0.0041, 0.041, 0.41, 4.0]}, "b": {"300 K": [0.0055, 0.055, 0.54, 4.6], "600 K": [0.0035, 0.035, 0.35, 3.1], "900 K": [0.0026, 0.026, 0.26, 2.3]}, "c": {"300 K": [0.0037, 0.037, 0.36, 2.8], "600 K": [0.0021, 0.021, 0.21, 1.8], "900 K": [0.0015, 0.015, 0.15, 1.4]}}, "fermi_level_below_the_valence_band_top_eV": {"300 K": [-0.16, -0.1, -0.04, 0.03], "600 K": [-0.37, -0.25, -0.13, 0.0], "900 K": [-0.6, -0.42, -0.24, -0.05]}, "conductivity_mass_in_electron_masses": {"300 K": [5.4, 5.4, 5.5, 6.6], "600 K": [8.2, 8.2, 8.3, 9.2], "900 K": [10, 10, 10, 11]}, "seebeck_mass_in_electron_masses": {"300 K": [6.0, 6.0, 6.0, 5.4], "600 K": [4.6, 4.6, 4.6, 4.2], "900 K": [3.7, 3.7, 3.7, 3.4]}, "highest_power_factor_over_relaxation_time_1e10_W_per_m_K2_s": {"300 K": 8.9, "600 K": 11, "900 K": 11}, "doping_at_that_power_factor_per_cm3": {"300 K": 6e+20, "600 K": 9e+20, "900 K": 1e+21}, "seebeck_coefficient_at_that_power_factor_microvolt_per_K": {"300 K": 185, "600 K": 192, "900 K": 208}, "gap_of_these_bands_eV": 1.81}, "structure": {"cell": {"a": 4.332, "b": 15.765, "c": 9.859}, "sites": [["Pb", "2a", 0, 0, 0], ["Pb", "2b", 0, 0.5, 0.0315], ["Pb", "4d", 0, 0.2452, 0.7776], ["Se", "2a", 0, 0, 0.7147], ["Br", "4d", 0, 0.1189, 0.2949], ["Br", "4d", 0, 0.3102, 0.078], ["Br", "4d", 0, 0.3629, 0.4687]], "relaxed_in": "r²SCAN+rVV10", "starting_structure": "a calculated one from the Materials Project"}, "ground_state": {"method": "r²SCAN+rVV10", "program": "dft", "energy_above_hull_meV_per_atom": 28, "magnetic_order": "none"}, "notes_on_the_results": {"notes": ["The holes are so heavy that they may hop rather than move in bands, which the calculation assumes.", "The bands have a gap of 1.81 eV, against a gap of 2.31 eV without spin–orbit coupling.", "Within 0.3 eV of their top, the valence bands have maxima at a point near k = (0.28, 0.99, 0) (2 valleys, in one spin–orbit branch), at Γ (one valley, in one spin–orbit branch, 0.04 eV lower) and at a point near k = (0.18, 1, 0.22) (2 valleys, in one spin–orbit branch, 0.08 eV lower). Here k is in the reciprocal axes of the conventional cell. Valleys with a barrier of under 15 meV between them count as one. Where the coupling parts the spins, a valley that is named for a point may lie beside it.", "The highest power factor is sought among the dopings of 10¹⁷ to 10²¹ per cm³ that give the coefficient the carriers' own sign, and leave the Fermi level within 0.5 eV of the gap. At 900 K it is still rising at one of those limits."]}, "run_times": {"this_property": ["r²SCAN single point, 2 runs (11 atoms): 13 s (40 k-points) and 26 s (135 k-points) on 4 vCPUs (AMD EPYC).", "r²SCAN single point with band energies, 2 runs (11 atoms, 40 k-points): 16 s (bands at 12 k-points) and 29 s (bands at 44 k-points) on 4 vCPUs (AMD EPYC).", "r²SCAN+SOC single point with band energies, 3 runs (11 atoms, 40 k-points): from 19 s (bands at 30 k-points) to 60 s (bands at 131 k-points) on 16 vCPUs, summing to 1.9 min.", "BoltzTraP2, band interpolation and Boltzmann transport (11 atoms, 20 bands, 165 irreducible k-points): 6 s on 4 vCPUs (Intel Xeon).", "BoltzTraP2, band interpolation and search for valleys (11 atoms, 20 bands, 165 irreducible k-points): 4 s on 4 vCPUs (Intel Xeon).", "Together these used 37 vCPU-minutes."]}}